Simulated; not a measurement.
{"formula": "Li2CO3", "space_group": "C2/c", "property": "Bader charges", "method": {"name": "r²SCAN, with Bader's analysis of the density", "program": "our DFT code", "known_error": "In our tests on over 100 crystals, our DFT code's and VASP's mean charges of an element differed by 0.01 e in the median, and by about 0.3 e at most, in perchlorates, where our DFT code's match a calculation with all the electrons."}, "notes": ["A Bader charge is not an oxidation state: in a salt it's usually smaller, and in an alloy it also counts how the atoms share the space.", "Our own script averages the atoms' charges, and gives any maximum of the density on a bond between two like atoms of a non-metal or metalloid to those atoms.", "The remaining notes are on the crystal's structure and ground state.", "The gap in r²SCAN is typically 20 to 30% too narrow, by our tests."], "caution": "The crystal's structure or ground state is in some doubt; see the notes after the results.", "values": {"mean_charges_e": {"Li": 0.9, "C": 2.37, "O": -1.39}, "mean_basin_volumes_Å3": {"Li": 3.1, "C": 2.9, "O": 16.2}}, "structure": {"cell": {"a": 8.313, "b": 4.971, "c": 6.127, "beta": 114.12}, "sites": [["Li", "8f", 0.1971, 0.0523, 0.3368], ["C", "4e", 0, 0.5659, 0.25], ["O", "4e", 0, 0.8219, 0.25], ["O", "8f", 0.1467, 0.4352, 0.3135]], "relaxed_in": "r²SCAN", "starting_structure": "a measured one from the Crystallography Open Database"}, "ground_state": {"method": "r²SCAN", "program": "our DFT code", "energy_above_hull_meV_per_atom": 0, "magnetic_order": "none"}, "notes_on_the_results": {"notes": ["The remaining notes are on the crystal's structure and ground state.", "Learned potentials relaxed some other structures of this formula and put them higher, and DFT didn't calculate them, so one may still be lower."]}, "run_times": {"this_property": ["Our DFT code, r²SCAN single point with Bader charges (12 atoms, 320 k-points): 16 s on 4 vCPUs (Intel Xeon)."]}}